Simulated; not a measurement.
{"formula": "La2BiAs3", "space_group": "Imm2", "property": "Bader charges", "method": {"name": "r²SCAN+rVV10, with Bader's analysis of the density", "program": "our DFT code", "known_error": "In our tests on over 100 crystals, our DFT code's and VASP's mean charges of an element differed by 0.01 e in the median, and by about 0.3 e at most, in perchlorates, where our DFT code's match a calculation with all the electrons."}, "notes": ["Sites are numbered by element in the order of the structure's list, and are given only where an element's atoms differ by 0.05 e or more.", "A Bader charge is not an oxidation state: in a salt it's usually smaller, and in an alloy it also counts how the atoms share the space.", "Our own script averages the atoms' charges, and gives any maximum of the density on a bond between two like atoms of a non-metal or metalloid to those atoms.", "The values leave out spin–orbit coupling.", "The remaining notes are on the crystal's structure and ground state.", "Without spin–orbit coupling, the gap in r²SCAN+rVV10 of a compound of Pb, Bi or Po can be far wider than the real one, as it is in PbTe and Bi₂Te₃.", "With spin–orbit coupling a gap in r²SCAN+rVV10 is usually too narrow, so it needn't be nearer the real one than the gap without."], "structure": {"cell": {"a": 4.305, "b": 18.428, "c": 4.384}, "sites": [["La", "4d", 0, 0.3345, 0], ["Bi", "2a", 0, 0, 0.0715], ["As", "2b", 0, 0.5, -0.008], ["As", "4d", 0, 0.167, 0.0064]], "relaxed_in": "r²SCAN+rVV10", "starting_structure": "a calculated one from the Alexandria database"}, "values": {"mean_charges_e": {"La": 1.68, "Bi": 0.69, "As": -1.35}, "charges_of_unlike_sites_e": {"As1": -0.98, "As2": -1.54}, "mean_basin_volumes_Å3": {"La": 22.9, "Bi": 28.0, "As": 33.4}}, "ground_state": {"method": "r²SCAN+rVV10", "program": "our DFT code", "energy_above_hull_meV_per_atom": 41, "magnetic_order": "none"}, "run_times": {"this_property": ["Our DFT code, r²SCAN+rVV10 single point with Bader charges (6 atoms, 243 k-points): 28 s on 4 vCPUs (AMD EPYC)."]}}